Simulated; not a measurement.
{"formula": "KCl", "space_group": "Fm-3m", "property": "the electronic and static permittivities, Born charges and optical vibrations at Γ", "method": {"name": "the dielectric response, starting from the crystal as relaxed in PBEsol", "program": "our DFT code", "run_in": "PBEsol", "as_run": ["Our DFT code calculated the response to a field and the vibrations at Γ by perturbation theory in PBEsol, for the relaxed crystal."], "by_quantity": ["birefringence: PBEsol, of the electrons alone, at long wavelengths; in size", "refractive index: PBEsol, of the electrons alone, at long wavelengths"], "in_general": "Perturbation theory gives the electronic permittivity and, except in most magnets, the Born charges. Where it can't take the ground state's functional, another stands in. Harmonic vibrations give the ions' part. Against measurements, r²SCAN's electronic permittivity was typically 5% off (HSE06's 2%), at worst 31% high or 66% low, and the top frequency 3%. Across 120 crystals, r²SCAN's static permittivity was typically 4% off below 20, and 21% above. Our DFT code gives the electrons' response and force constants. A repeat uses VASP. Our own scripts take slopes where runs give only forces or Berry phases, impose symmetry and sum rules, find the modes, and apply Gonze and Lee's formulas."}, "notes": ["Our DFT code calculated the response to a field and the vibrations at Γ by perturbation theory in PBEsol, for the relaxed crystal."], "structure": {"cell": {"a": 6.243}, "sites": [["K", "4a", 0, 0, 0], ["Cl", "4b", 0.5, 0.5, 0.5]], "relaxed_in": "PBEsol", "starting_structure": "a measured one from the Crystallography Open Database"}, "values": {"electronic_permittivity": 2.38, "static_permittivity": 5.2, "refractive_index": 1.544, "birefringence": 0, "lowest_optical_vibration_at_Γ_in_cm⁻¹": 138, "highest_vibration_at_Γ_without_the_longitudinal_shift_in_cm⁻¹": 138, "highest_vibration_at_Γ_with_the_longitudinal_shift_in_cm⁻¹": 205}, "notes_on_the_results": {"notes": ["Electronic permittivity ε∞, with the ions held: 2.38. Well below the gap and above the vibrations, the mean gives a refractive index of 1.544.", "Born charges in e, as means over directions: K +1.12, Cl −1.12.", "Static permittivity, with the ions free and the cell held: 5.25. The ions' part comes from the vibration at 138 cm⁻¹, whose kinetic energy is 52% Cl and 48% K.", "Optical vibrations at Γ, without the longitudinal shift, in cm⁻¹: 138* (×3). Those marked * are infrared-active. With the field that a long polar wave brings, the highest frequency in any direction is 205 cm⁻¹."]}, "run_times": {"this_calculation": ["Our DFT code, PBEsol DFPT Γ-point phonons, permittivity and Born charges with their ground state (2 atoms, 5×5×5 k-mesh, 6×6×6 k-mesh for the field's response in a reduced basis): 15 s on 4 vCPUs (Intel Xeon)."]}}